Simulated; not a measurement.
{"material": "amorphous Si₂₃Sb₅S₆₂Te₁₀", "nominal_atomic_percent": {"S": 62.0, "Sb": 5.0, "Si": 23.0, "Te": 10.0}, "how_its_cells_were_made": "A learned potential (a NEP) cooled 6 melts of about 100 atoms (starting temperature 1200 K) at 0.7 K/ps, under 0.3 GPa, and another, PET-MAD, annealed them. VASP, in r²SCAN+rVV10 without spin, then relaxed each glass's atoms and volume at 0 K. The melts were cooled under a load, which was chosen to bring six trial glasses near their measured densities. So fast a quench leaves more disorder than a real glass has, and the composition may really crystallise or unmix.", "cell": "Number 4 of 6. One cell's values scatter about the glass's.", "atoms_in_the_cell": {"S": 63, "Sb": 6, "Si": 23, "Te": 10}, "structure": {"method": "A learned potential's quench, last relaxed in r²SCAN+rVV10 by our DFT code.", "cubic_cell_side_angstrom": 14.217, "positions_angstrom": {"S": [[2.13, 1.1, 13.24], [6.85, 10.34, 13.25], [6.53, 1.97, 0.16], [1.4, 5.74, 6.29], [9.41, 2.44, 2.4], [1.27, 4.26, 0.33], [1.44, 0.23, 4.71], [3.56, 2.95, 5.85], [12.58, 2.53, 12.96], [0.88, 14.17, 10.24], [4.97, 8.48, 9.76], [14.01, 10.83, 10.56], [3.98, 7.56, 4.73], [4.74, 10.58, 3.71], [9.92, 2.62, 10.17], [12.27, 4.53, 6.23], [12.86, 8.94, 3.02], [6.29, 5.36, 1.61], [9.85, 4.65, 13.9], [9.43, 5.54, 3.28], [2.39, 8.3, 11.86], [12.92, 12.85, 13.28], [3.15, 11.53, 9.62], [8.88, 10.71, 2.05], [9.87, 9.56, 5.55], [0.14, 1.16, 1.68], [8.59, 7.7, 0.62], [8.36, 8.83, 10.34], [5.1, 8.37, 0.94], [13.56, 5.87, 9.15], [12.49, 12.22, 5.21], [12.36, 4.47, 1.71], [6.53, 3.39, 4.16], [2.03, 8.9, 2.06], [9.47, 13.66, 5.19], [7.34, 13.78, 2.72], [4.9, 13.34, 0.14], [13.01, 5.83, 12.67], [6.62, 1.33, 7.13], [1.75, 8.39, 8.37], [1.45, 10.14, 5.01], [0.13, 11.87, 2.24], [13.73, 9.43, 13.76], [8.57, 13.36, 13.97], [10.47, 7.0, 8.01], [10.32, 10.13, 13.15], [9.24, 3.27, 5.97], [2.74, 5.56, 9.65], [0.62, 3.61, 4.03], [3.76, 2.24, 1.54], [11.0, 13.55, 2.1], [6.2, 9.37, 6.68], [1.92, 11.9, 12.8], [3.19, 0.17, 7.65], [4.61, 1.44, 11.69], [8.32, 11.93, 8.01], [7.34, 8.05, 3.77], [6.21, 4.84, 7.16], [0.5, 2.38, 7.38], [12.26, 1.46, 4.49], [6.35, 6.49, 12.36], [13.02, 8.01, 6.31], [11.53, 10.45, 8.37]], "Sb": [[4.66, 6.16, 14.17], [0.31, 3.88, 12.3], [4.07, 10.11, 11.46], [10.43, 11.72, 6.5], [12.4, 10.68, 1.28], [4.5, 2.25, 8.02]], "Si": [[6.79, 14.17, 0.68], [3.04, 7.68, 9.94], [1.79, 2.24, 0.76], [0.14, 4.02, 6.07], [8.59, 9.76, 0.14], [5.62, 8.9, 4.67], [6.8, 7.41, 1.79], [8.63, 3.67, 3.94], [14.1, 11.16, 12.65], [1.24, 6.35, 8.32], [1.45, 12.17, 10.69], [2.14, 1.43, 6.31], [11.98, 4.38, 13.82], [0.47, 9.96, 3.11], [8.99, 12.83, 1.76], [7.14, 3.13, 6.18], [0.06, 1.56, 3.75], [12.4, 6.3, 7.39], [4.31, 1.16, 13.89], [11.36, 13.73, 4.23], [3.03, 9.28, 3.88], [11.18, 8.82, 7.07], [10.26, 4.29, 1.78]], "Te": [[11.2, 13.2, 11.48], [9.63, 0.5, 9.04], [7.7, 11.0, 11.06], [6.11, 4.42, 11.18], [6.69, 0.46, 10.91], [8.55, 2.17, 12.12], [10.53, 8.44, 11.46], [6.48, 11.77, 6.57], [12.7, 0.22, 9.55], [7.65, 5.2, 9.05]]}}, "density": {"method": "The volume that VASP's r²SCAN+rVV10 gave after the learned potential's quench.", "known_error": "It was about 4% under the measured density in 32 chalcogenide glasses and films.", "g_per_cm3": 2.7}, "thermal_conductivity": {"method": "Calculated by the harmonic theory of Allen and Feldman, in r²SCAN+rVV10 without spin, by our plane-wave PAW DFT code. That relaxed the cell's atoms again at its volume, to 0.003 eV/Å, and found its force constants by perturbation theory, at 300 eV and Γ. They were interpolated to 4×4×4 wavevectors. The long-ranged forces of the Born charges are left out in this cell, where the filled and empty levels at that k-point, which may be a defect's, lie within 0.5 eV, and the levels there are smeared by 0.05 eV. A mode's diffusivity sums its couplings to the others by the heat flux, and we gave that sum's delta function a Gaussian's standard deviation of 0.67 meV, which is four spacings of the lower half of the modes. The modes have Bose–Einstein statistics, and the structure is frozen at every temperature. Anharmonicity, the long free paths of sound waves, any electrons' heat and a film's interfaces are left out.", "known_error": "It usually reads low, and it failed its check on changes. For about 35 chalcogenide glasses and films at room temperature, it gave a median of about 0.75 of the measured value, and 0.6 to 1.15 for eight in ten. Most bulk selenides read about 0.7, as did Ge₂Sb₂Te₅, the best-measured film, while one laboratory's films and two Te-rich glasses mostly read high. It followed the changes among bulk Ge–Ga–Se glasses, but among like tellurides it did worse than assuming none. Other temperatures are unchecked, and many such glasses soften or crystallise below 600 K.", "cautions": ["Some of these results are doubtful; see the notes after them."], "at_300_k_w_per_m_k": 0.165, "along_x_y_and_z_at_300_k_w_per_m_k": [0.211, 0.142, 0.142], "by_temperature_w_per_m_k": {"100 K": 0.135, "150 K": 0.15, "200 K": 0.157, "250 K": 0.162, "300 K": 0.165, "400 K": 0.169, "500 K": 0.17, "600 K": 0.171}, "notes_on_the_results": {"cautions": ["In this cell, some interpolated modes away from Γ are imaginary, and are left out.", "In this cell, halving or doubling the Gaussian changes the value at 300 K by 11%."]}}, "run_times": ["r²SCAN+rVV10 relaxation, perturbation theory and Allen–Feldman sums in our DFT code (102 atoms): 558 s on 16 vCPUs (AMD EPYC)."]}